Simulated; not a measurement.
{"formula": "Ca2NiIr3Sn4", "space_group": "P-4m2", "property": "plasma frequency and Fermi velocity", "method": {"name": "r²SCAN", "program": "The DFT code and BoltzTraP2 26.3.1", "known_error": "In our tests on 28 metals, its plasma frequencies missed the measured ones by 13% in the median and were mostly too high, most of all in the magnets Fe and FeSn, at 1.7 and 2.6 times the measured."}, "notes": ["BoltzTraP2 interpolated the bands from 637 irreducible k-points. The sums over the Fermi surface are at 300 K, without spin–orbit coupling. The plasma frequency is Drude's, unscreened. All electrons are taken to have one mean free path λ, which isn't calculated. Correlations that make electrons heavier are left out.", "These are the figures of the magnetic order that is given, and can change much with that order."], "caution": "The crystal's structure or ground state is in some doubt; see the notes after the results.", "values": {"plasma_frequency_eV": 3.73, "rms_fermi_velocity_1e5_m_per_s": 4.48, "resistivity_times_mean_free_path_1e-16_ohm_m2": 17.0, "lowest_plasma_frequency_eV": 2.53, "highest_plasma_frequency_eV": 4.2, "resistivity_times_mean_free_path_along_best_axis_1e-16_ohm_m2": 13.6, "resistivity_times_mean_free_path_along_worst_axis_1e-16_ohm_m2": 34.5, "spin_polarisation_of_current_percent": 15}, "structure": {"cell": {"a": 4.412, "c": 10.904}, "sites": [["Ca", "2g", 0, 0.5, 0.2429], ["Ni", "1a", 0, 0, 0], ["Ir", "1b", 0.5, 0.5, 0], ["Ir", "2g", 0, 0.5, 0.6354], ["Sn", "1c", 0.5, 0.5, 0.5], ["Sn", "1d", 0, 0, 0.5], ["Sn", "2g", 0, 0.5, 0.8743]], "relaxed_in": "r²SCAN", "starting_structure": "a calculated one from the Alexandria database"}, "ground_state": {"method": "r²SCAN", "program": "dft", "energy_above_hull_meV_per_atom": 65, "magnetic_order": "ferromagnetic", "kind_of_order_is_decided_in_this_method": false}, "notes_on_the_results": {"notes": ["The plasma frequency is 4.20 eV in the ab plane and 2.53 along c, with a root mean square of 3.73.", "The resistivity times λ is 13.6 × 10⁻¹⁶ Ω m² in the ab plane and 34.5 along c, with a harmonic mean of 17.0.", "The mean plasma frequency is 2.83 eV for the majority spin and 2.42 eV for the minority spin, which add in squares. In these sums the two spins have 0.28 and 0.28 states per eV and atom, with root-mean-square velocities of 4.80 and 4.13 × 10⁵ m/s. With one relaxation time, the current's spin polarisation is 15%, in favour of the majority spin.", "The remaining notes are on the crystal's structure and ground state.", "The magnetic order is undecided, since the lowest states are too close to rank with confidence. DFT often gives a metal weak moments that the real one lacks, so this one's may not be real."]}, "run_times": {"this_property": ["r²SCAN single point with band energies, 7 runs (10 atoms, 512 k-points, spin-polarised): from 32 s (bands at 50 k-points) to 2.5 min (bands at 320 k-points) on 16 vCPUs, summing to 8.5 min.", "BoltzTraP2, band interpolation and Boltzmann transport, 4 runs (10 atoms): from 4 s (17 bands, 105 irreducible k-points) to 8 s (17 bands, 637 irreducible k-points) on 4 vCPUs (AMD EPYC), summing to 22 s.", "Together these used 2.3 vCPU-hours."]}}